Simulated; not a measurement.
{"material": "amorphous SiO₂/largely crystalline HfO₂ with an oxide layer of 75% Be and 25% Y", "family": "dipole layers between amorphous silica and largely crystalline hafnia", "design": {"dopant": "Be", "codopant": "Y", "share": 25}, "added_cations_1e14_per_cm2": {"Be": 5.44, "Y": 1.81}, "method": "Learned potentials made this structure. NEP89 quenched the two films, and PET-MAD relaxed them, and then, with every mass set to 25 u, melted the middle of the stack at 5000 K, held it at 3200 K for 4.5 ps, cooled it to 1400 K in 9 ps and then to 100 K, and relaxed it. r²SCAN at 500 eV (PAW, Γ point, dipole correction) then relaxed it for up to 12 steps, towards 0.12 eV/Å. Atoms tagged 0 stayed where the potentials put them, and those tagged 2 moved as one body. The undoped stacks' and crystalline oxides' values were calculated beforehand in the DFT code, with the same PAW files. A threshold shift is the vacuum step of a blank, which is the same stack with a layer of HfO₂, less this stack's.", "check_against_measurements": "This method missed its check: for six elements, differences between mean shifts were 0.32 V off, where 0.25 was allowed and predicting no change gives 0.44. That supports a large change's direction, and not its size. The other quantities are unchecked. No measured shift was compared for Be. Measured with Y alone, in other stacks: −0.14 V for 0.1 nm of its oxide, and −0.22 V for 0.7 nm (Zheng et al., IEEE Transactions on Electron Devices, 2022).", "limits": "There is no silicon channel, gate metal or fixed charge, and the layer was put at the interface by hand. The potentials have no explicit long-range electrostatics. PET-MAD's energies favour large dipoles more than r²SCAN's do, so it probably exaggerates differences between layers. The slab's free faces can set its gap. The melt's height is fixed by an assumed volume for each oxide, which the added thickness mostly repeats.", "note": "This is one small glass. Its step scatters from glass to glass by 0.6 to 1.2 V, depending on the layer, so only the mean of many is a prediction. A state's shares are as the DFT code divides it among the atoms, and another division would give other shares.", "zero_of_the_shifts": "The blank only adds HfO₂ to HfO₂, which should shift nothing, yet its vacuum step lies 0.26 ± 0.05 V from that of the stack with no layer, for an unknown cause. So the zero of these shifts is unsure by about that much, and those from the blank were mostly more negative than the measured ones. This layer's mean shift is negative from the blank and positive from the stack with no layer, so the calculation doesn't show which way it moves a threshold.", "threshold_shift_of_all_cells_V": {"mean": -0.084, "standard_error": 0.073, "cells": 128, "mean_from_the_stack_with_no_layer": 0.18}, "r2SCAN": {"vacuum_step_hafnia_less_silica_eV": -0.939, "slab_gap_eV": 4.467, "highest_filled_state_shares": {"O": 0.94, "Si": 0.0, "Hf": 0.03, "Be": 0.02, "Y": 0.01}, "lowest_empty_state_shares": {"O": 0.4, "Si": 0.0, "Hf": 0.6, "Be": 0.0, "Y": 0.0}, "threshold_shift_V": -0.029, "largest_force_left_eV_per_angstrom": 0.652, "dopants": {"Be": {"effective_coordination_number": 3.04, "oxygen_bond_angstrom": 1.558, "share_of_its_oxygens_on_Si": 0.46, "share_of_its_oxygens_on_Hf": 0.54}, "Y": {"effective_coordination_number": 5.8, "oxygen_bond_angstrom": 2.306, "share_of_its_oxygens_on_Si": 0.25, "share_of_its_oxygens_on_Hf": 0.67}}, "Si_O_Si_bridges": 44, "oxygens_on_one_Si": 8, "O_O_bonds": 0}, "structure_from_the_learned_potentials": {"cell_angstrom": [10.5, 10.5, 28.0], "elements": "O O O Si O O Si O O Si Si Si O O Si Si O Si O Si O Si Si Si O O Si O Si O O O Si Si O O Si O O Si O O Si O O O O O O O O O O Si O Si Si O O Si O O O O O O O O Si O O O O Hf Hf O O O O O O O O Hf Hf O O Hf O O O Hf O O O O Hf Hf O O O O Hf O Hf O O O Hf O Hf Hf O O O O O Hf Hf Hf O O O Hf Hf O O Hf O Hf O O O Hf O Hf O O O O Hf O Hf O Be O O Y O O Be Be Y O O Be Be Be O O O", "tags": "01101111001111000100001000001101110101111011110100001100111001111000101021211221222121121211111111222211122221221211122112212211122222112112221111111111111111111", "positions_angstrom": [[9.99, 1.163, 5.35], [6.455, 0.68, 10.893], [3.782, 5.396, 12.713], [6.334, 0.602, 7.14], [9.96, 8.133, 9.308], [7.01, 4.577, 13.11], [7.995, 3.832, 12.022], [1.547, 9.77, 11.857], [8.33, 4.993, 7.842], [7.31, 4.896, 9.106], [0.026, 1.502, 9.221], [3.711, 7.587, 9.301], [7.889, 9.048, 10.487], [0.541, 2.786, 10.049], [10.016, 8.405, 7.73], [2.273, 7.023, 6.96], [2.165, 5.665, 6.062], [6.662, 5.979, 13.908], [5.89, 4.426, 8.426], [10.462, 2.546, 6.139], [2.137, 4.033, 8.131], [7.879, 7.685, 5.916], [2.399, 4.694, 12.268], [8.198, 4.75, 6.225], [9.816, 9.944, 7.229], [5.176, 10.099, 6.588], [4.969, 8.501, 6.81], [7.59, 0.715, 6.121], [5.044, 0.852, 11.691], [9.403, 7.023, 11.461], [8.616, 7.689, 7.354], [3.712, 0.502, 10.784], [10.345, 5.697, 11.442], [8.622, 7.633, 10.16], [2.608, 6.528, 8.485], [7.572, 3.982, 10.43], [9.007, 10.452, 5.904], [1.224, 5.884, 12.263], [2.574, 4.256, 10.702], [7.652, 0.079, 9.968], [5.161, 0.079, 17.034], [3.49, 7.952, 6.365], [4.352, 6.849, 12.237], [8.057, 6.553, 14.469], [9.082, 0.906, 9.776], [4.94, 2.334, 12.426], [8.546, 9.016, 5.153], [9.47, 4.562, 12.235], [6.987, 0.029, 8.504], [0.841, 7.789, 7.009], [8.214, 6.169, 5.382], [1.482, 3.083, 5.778], [4.371, 6.888, 10.588], [4.816, 1.595, 13.936], [6.249, 7.796, 6.072], [5.566, 3.624, 7.027], [1.406, 4.1, 9.601], [7.564, 6.466, 9.678], [1.23, 0.409, 9.471], [2.477, 4.132, 6.546], [10.492, 2.224, 7.722], [8.24, 2.329, 12.455], [5.857, 6.928, 12.853], [2.759, 8.829, 9.706], [1.881, 3.546, 13.215], [5.664, 2.043, 7.34], [4.088, 3.887, 6.399], [4.992, 8.235, 8.398], [2.315, 10.188, 10.472], [6.736, 4.058, 5.978], [0.282, 5.283, 9.91], [9.41, 3.754, 5.795], [3.62, 0.371, 20.834], [9.014, 4.045, 18.683], [2.207, 5.628, 21.318], [7.909, 7.476, 17.208], [2.438, 9.004, 19.036], [8.828, 2.129, 22.798], [8.83, 9.125, 22.799], [5.645, 3.793, 17.288], [1.092, 0.378, 21.033], [6.343, 3.879, 21.034], [0.77, 9.129, 22.845], [6.563, 5.616, 17.292], [10.124, 0.377, 22.425], [0.092, 0.95, 17.975], [2.482, 5.714, 19.184], [2.208, 9.127, 21.319], [0.366, 5.547, 15.574], [8.829, 5.629, 22.8], [8.91, 1.673, 15.008], [1.295, 5.542, 17.36], [3.042, 6.668, 16.762], [5.634, 5.817, 15.26], [7.717, 5.634, 19.128], [4.992, 9.028, 19.03], [3.816, 7.276, 18.674], [1.577, 2.186, 17.215], [8.871, 7.372, 20.841], [3.578, 9.125, 22.792], [8.872, 0.373, 20.842], [0.77, 2.128, 22.846], [0.929, 9.514, 17.537], [7.667, 9.121, 19.234], [6.259, 1.813, 16.959], [6.344, 0.38, 21.033], [3.618, 3.875, 20.835], [1.09, 3.878, 21.03], [4.871, 7.378, 22.42], [9.714, 0.099, 13.404], [7.46, 9.129, 21.326], [2.206, 2.129, 21.318], [8.153, 4.335, 16.858], [6.018, 2.128, 22.847], [5.067, 5.654, 18.803], [2.727, 3.91, 17.223], [2.542, 2.107, 19.163], [4.871, 0.377, 22.419], [10.124, 3.877, 22.424], [8.886, 0.365, 18.776], [2.477, 0.315, 17.144], [1.093, 7.377, 21.032], [6.345, 7.379, 21.035], [4.076, 3.794, 18.712], [4.871, 3.877, 22.419], [6.018, 5.627, 22.847], [5.303, 7.462, 17.021], [6.436, 9.064, 17.618], [0.387, 7.519, 17.295], [7.458, 2.129, 21.325], [3.576, 2.126, 22.789], [3.578, 5.629, 22.79], [0.771, 5.626, 22.845], [10.124, 7.377, 22.424], [10.198, 9.691, 15.933], [9.231, 7.39, 18.742], [3.62, 7.373, 20.834], [5.039, 1.933, 18.718], [0.115, 3.611, 17.509], [8.869, 3.876, 20.842], [7.459, 5.628, 21.327], [6.018, 9.13, 22.846], [3.834, 0.258, 18.679], [5.958, 1.915, 15.046], [8.802, 1.373, 13.45], [5.039, 0.11, 13.175], [0.729, 8.406, 13.635], [9.714, 3.697, 15.191], [1.001, 2.378, 15.329], [10.279, 5.663, 18.868], [0.292, 9.692, 12.88], [2.156, 2.555, 14.295], [9.922, 7.508, 15.102], [3.413, 7.993, 12.809], [3.408, 1.805, 14.645], [4.418, 6.653, 15.981], [9.718, 0.329, 14.991], [2.02, 8.482, 12.804], [8.004, 2.22, 19.066], [10.133, 9.199, 19.043], [7.642, 0.258, 17.211]]}, "structure_after_r2SCAN": {"cell_angstrom": [10.5, 10.5, 28.0], "elements": "O O O Si O O Si O O Si Si Si O O Si Si O Si O Si O Si Si Si O O Si O Si O O O Si Si O O Si O O Si O O Si O O O O O O O O O O Si O Si Si O O Si O O O O O O O O Si O O O O Hf Hf O O O O O O O O Hf Hf O O Hf O O O Hf O O O O Hf Hf O O O O Hf O Hf O O O Hf O Hf Hf O O O O O Hf Hf Hf O O O Hf Hf O O Hf O Hf O O O Hf O Hf O O O O Hf O Hf O Be O O Y O O Be Be Y O O Be Be Be O O O", "tags": "01101111001111000100001000001101110101111011110100001100111001111000101021211221222121121211111111222211122221221211122112212211122222112112221111111111111111111", "positions_angstrom": [[9.99, 1.163, 5.35], [6.561, 0.758, 10.843], [3.777, 5.496, 12.735], [6.334, 0.602, 7.14], [9.954, 8.108, 9.307], [7.077, 4.656, 12.752], [8.113, 3.773, 11.887], [1.793, 10.123, 11.788], [8.33, 4.993, 7.842], [7.31, 4.896, 9.106], [0.083, 1.487, 9.184], [3.718, 7.576, 9.278], [7.899, 9.048, 10.473], [0.635, 2.73, 10.061], [10.016, 8.405, 7.73], [2.273, 7.023, 6.96], [2.165, 5.665, 6.062], [6.871, 6.013, 13.613], [5.89, 4.426, 8.426], [10.462, 2.546, 6.139], [2.137, 4.033, 8.131], [7.879, 7.685, 5.916], [2.42, 4.797, 12.222], [8.198, 4.75, 6.225], [9.816, 9.944, 7.229], [5.176, 10.099, 6.588], [4.969, 8.501, 6.81], [7.59, 0.715, 6.121], [5.092, 0.981, 11.477], [9.358, 6.943, 11.419], [8.616, 7.689, 7.354], [3.866, 0.609, 10.457], [10.364, 5.681, 11.367], [8.596, 7.618, 10.138], [2.608, 6.528, 8.485], [7.752, 3.903, 10.294], [9.007, 10.452, 5.904], [1.238, 5.956, 12.172], [2.609, 4.298, 10.687], [7.713, 0.081, 9.934], [5.997, 0.173, 16.459], [3.49, 7.952, 6.365], [4.412, 6.904, 12.163], [8.259, 6.532, 14.257], [9.166, 0.857, 9.741], [4.95, 2.494, 12.138], [8.546, 9.016, 5.153], [9.607, 4.479, 12.201], [6.987, 0.029, 8.504], [0.841, 7.789, 7.009], [8.214, 6.169, 5.382], [1.482, 3.083, 5.778], [4.373, 6.82, 10.526], [4.979, 1.821, 13.681], [6.249, 7.796, 6.072], [5.566, 3.624, 7.027], [1.436, 4.078, 9.594], [7.513, 6.464, 9.675], [1.319, 0.41, 9.294], [2.477, 4.132, 6.546], [10.492, 2.224, 7.722], [8.271, 2.286, 12.36], [5.958, 7.005, 12.679], [2.786, 8.828, 9.71], [1.786, 3.613, 13.123], [5.664, 2.043, 7.34], [4.088, 3.887, 6.399], [4.992, 8.235, 8.398], [2.447, 10.297, 10.305], [6.736, 4.058, 5.978], [0.283, 5.238, 9.851], [9.41, 3.754, 5.795], [4.496, 0.494, 20.276], [9.858, 4.177, 18.116], [3.084, 5.75, 20.761], [8.759, 7.636, 16.664], [3.295, 9.14, 18.524], [9.704, 2.252, 22.24], [9.706, 9.248, 22.242], [6.628, 3.885, 16.796], [1.968, 0.501, 20.476], [7.22, 4.002, 20.476], [1.647, 9.251, 22.288], [7.381, 5.771, 16.688], [11.0, 0.5, 21.868], [1.054, 1.121, 17.613], [3.297, 5.864, 18.645], [3.085, 9.25, 20.761], [0.949, 5.746, 15.119], [9.705, 5.752, 22.243], [9.045, 1.989, 14.975], [2.076, 5.687, 16.847], [3.708, 6.944, 16.308], [5.926, 5.723, 14.931], [8.547, 5.766, 18.576], [5.846, 9.165, 18.538], [4.63, 7.426, 18.168], [2.466, 2.284, 16.639], [9.748, 7.495, 20.283], [4.454, 9.248, 22.234], [9.748, 0.496, 20.285], [1.646, 2.251, 22.289], [1.76, 9.637, 17.053], [8.55, 9.199, 18.698], [7.171, 1.927, 16.299], [7.22, 0.503, 20.475], [4.495, 3.998, 20.278], [1.967, 4.0, 20.473], [5.748, 7.5, 21.862], [10.01, 0.442, 13.327], [8.336, 9.252, 20.768], [3.083, 2.252, 20.76], [9.044, 4.61, 16.311], [6.894, 2.251, 22.289], [5.878, 5.784, 18.185], [3.569, 4.06, 16.669], [3.426, 2.236, 18.547], [5.747, 0.5, 21.861], [11.0, 4.0, 21.867], [9.782, 0.476, 18.215], [3.321, 0.397, 16.589], [1.97, 7.5, 20.475], [7.221, 7.502, 20.477], [4.969, 3.892, 18.127], [5.748, 4.0, 21.862], [6.895, 5.75, 22.29], [6.089, 7.631, 16.452], [7.248, 9.189, 17.116], [1.137, 7.671, 16.783], [8.335, 2.252, 20.767], [4.453, 2.249, 22.231], [4.455, 5.752, 22.232], [1.648, 5.749, 22.287], [11.0, 7.5, 21.867], [10.775, 9.963, 15.718], [10.067, 7.537, 18.242], [4.497, 7.496, 20.276], [5.927, 2.038, 18.132], [0.983, 3.74, 16.903], [9.745, 3.999, 20.285], [8.335, 5.751, 20.769], [6.894, 9.253, 22.289], [4.714, 0.392, 18.105], [6.256, 2.124, 14.576], [8.906, 1.5, 13.459], [4.99, 0.299, 12.982], [0.848, 8.593, 13.315], [10.43, 3.872, 14.672], [1.19, 1.946, 14.919], [11.119, 5.781, 18.347], [0.48, 9.968, 12.737], [2.262, 2.439, 13.908], [10.26, 7.605, 14.874], [3.541, 8.131, 12.658], [3.623, 2.149, 14.494], [5.051, 6.812, 15.591], [10.415, 0.797, 14.882], [2.202, 8.752, 12.634], [8.924, 2.346, 18.508], [11.02, 9.316, 18.592], [8.42, 0.338, 16.775]]}, "run_times": ["melt and quench of 2 cells with the learned potential PET-MAD, 64 runs (161 atoms): 2,073 to 7,025 s each on 4 vCPUs (AMD EPYC, Intel Xeon).", "r²SCAN relaxation, 128 runs (161 atoms): 112 to 794 s each on 16 vCPUs (AMD EPYC, Intel Xeon).", "HSE06 single point, 4 runs (161 atoms): 350 to 705 s each on 16 vCPUs (AMD EPYC, Intel Xeon)."]}